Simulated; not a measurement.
{"step": "Ta(NH2)F4* + H* → Ta(NH2)F3* + HF*", "face": "ε-TaN(10-11)", "about": "Part of a network of reactions for the thermal atomic layer deposition of TaN on itself. The slab was cut from the crystal at rev-vdW-DF2's lattice (a = 5.210, c = 2.913 Å), and is 9.2 Å thick, with its lowest 58% of atoms held and N outermost. In rev-vdW-DF2 it had the lowest surface energy of 12 endings with the film's own formula, of 4 low-index faces that aren't polar, each in its smallest cell. In rev-vdW-DF2's tests of this slab with Cl, CO and an adatom, a finer k-mesh than the energies' moved an energy of adsorption by up to 0.02 eV (0.7%), a wider cell (where the site was the same) by 0.006 eV (0.3%), and more held layers by 0.03 eV (1.1%), where the percentages are of those energies' mean size. Vibrations are taken on a rigid slab, so by the reduced mass the stretch of a bond to one of its N, other than H's, can be a quarter or more too low. The film is taken to be this form of the crystal, though it may grow in another, or be amorphous.", "method": "Plane-wave PAW DFT in our DFT code. rev-vdW-DF2 made the structures and vibrations, from starts that learned potentials proposed, and r²SCAN+rVV10, optB88-vdW and RPBE are single points on those structures. optB88-vdW is close kin to rev-vdW-DF2, so their agreement shows little, and RPBE has no dispersion, so it binds large fragments too weakly. A star marks what is adsorbed. Each fragment is alone in its cell on a clean face, where a film that grows is crowded and rough. Energies are electronic, with no zero-point energy unless they say so. The slab is Ta48N48, with its lowest 56 atoms held, in a cell of 1.12 nm² by 25 Å, with a dipole correction. Its k-mesh is 2×2 shifted for structures and 3×3 shifted for energies, which are extrapolated from a Gaussian smearing of 0.2 eV. Each energy had a search for lower electronic states. rev-vdW-DF2's also tested for a magnet, and the other methods have spin only where it found one. Wavenumbers are with the slab held still, so by the reduced mass the stretch of a bond to one of its atoms is too low, by up to about half where that atom is much the lighter. Reactants and products are each at their lowest found, and apart, from runs that aren't among those timed here. Atoms count as bonded within 1.22 times the sum of their covalent radii plus 0.1 Å, and hollows of different stacking aren't told apart.", "search": "The learned potential PET-MAD began 18 scans and 40 guesses with the bonds half made, and refined the lowest, which it also tried at 24 other places. Another learned potential climbed from 32 copies of the lowest tops. DFT tried 2 of the lowest paths, and a lower one may exist. Moves between sites and conformers are taken to be faster than the step. One calculator jumped between all these structures, which is the likely cause of any warning on its trajectory's energy.", "known_errors": ["Against 15 barriers of small molecules on Ru, Rh, Ir and NiAl, derived from measurements (three are those of functionals that match molecular beams, one of them RPBE), the mean absolute error was 0.41 eV (46% of the mean size) in rev-vdW-DF2, 0.50 (55%) in r²SCAN+rVV10, 0.35 (39%) in optB88-vdW and 0.16 (18%) in RPBE. On average rev-vdW-DF2 put the 7 from the gas 0.56 eV (77%) too low, the 5 splittings on the surface 0.29 eV (31%) too low and the 3 recombinations 0.28 eV (22%) too high. In rev-vdW-DF2, 29 differences between them of over 0.2 eV (0.87 on average) were 58% off, and 86% had the right sign. So rev-vdW-DF2 missed our pass mark (0.2 eV and 25%, with differences under 50% off and 85% right in sign). RPBE met it. Trends between faces are barely tested. No measured case had a halogen, a precursor or a large ligand, or was on Mo or a silicide.", "In all 26 whole reactions that were checked against tabulated enthalpies (of metal halides, carbonyls and RuO₄), all four methods put the way from the gaseous precursor to the film too far uphill, by a mean 1.6 to 1.9 eV a molecule (47% to 57% of the mean size). Their spread doesn't show this error, and how it's shared among the steps is unknown.", "A random 162 steps were searched again on PET-MAD alone, about three times as hard and from another seed. In rev-vdW-DF2 its top was over 0.1 eV lower (about 14% of a typical barrier) in 24, and that much higher in 11. Only 10 of the lower ones were converged saddles that lead to the products, and those were at most 0.5 eV lower.", "As a test of the program alone, VASP made r²SCAN+rVV10 single points on the same structures for 1099 steps of smaller fragments without spin. Its barriers differed from our DFT code's by a mean 0.004 eV (0.6% of their mean size), and by at most 0.03."], "outcome": "The top is a saddle that was converged on DFT's forces, with a negative curvature along its mode. DFT relaxations from its two sides gave the structures before and after it. Those could stop at 0.05 eV/Å, so either may be a shelf and no true minimum.", "top_above_the_reactants_eV": {"rev-vdW-DF2": 2.35, "r²SCAN+rVV10": 2.54, "optB88-vdW": 2.42, "RPBE": 2.15, "range": "0.39 eV, 16% of their mean size (0.19 eV without RPBE)"}, "rates": {"about": "By transition-state theory, at kT/h over the highest in free energy of the top and the two sides, with no tunnelling, diffusion or count of equivalent paths. Where two fragments meet, a constant is per site, and is to be multiplied by both coverages. The adsorbate's atoms vibrate harmonically on a rigid slab, with imaginary modes and those under 50 cm⁻¹ raised to that, which understates the entropy of what is loosely bound.", "°C": [200, 300, 400], "forward": {"rev-vdW-DF2_zero_point_change_to_the_top_eV": 0.02, "rev-vdW-DF2_prefactor_over_the_top_at_300_°C_per_s": "1.9e+13", "log10_rate_constant_per_s": {"rev-vdW-DF2": [-12.0, -7.5, -4.4], "r²SCAN+rVV10": [-14.0, -9.2, -5.9], "optB88-vdW": [-12.7, -8.1, -4.9], "RPBE": [-9.9, -5.8, -2.9], "range": [4.1, 3.4, 3.0], "range_without_RPBE": [2.0, 1.7, 1.5]}}}, "in_rev-vdW-DF2": {"apart": {"Ta(NH2)F4*": "Ta to 1 N and 4 Ta; F to 1 Ta (×2); N to 1 Ta", "H*": "H to 2 Ta", "Ta(NH2)F3*": "Ta to 1 N and 4 Ta; F to 1 Ta (×2); N to 1 Ta"}, "along_the_path": {"before": {"eV_against_the_top_on_the_structures_mesh": -1.61, "parting_Ta1–F2_Å": 2.15, "forming_F2–H9_Å": 2.31, "bonded": "Ta to 1 N and 4 Ta; F to 1 Ta (×2); N to 1 Ta; H to 1 N"}, "top": {"eV_against_the_top_on_the_structures_mesh": 0.0, "parting_Ta1–F2_Å": 3.04, "forming_F2–H9_Å": 1.01, "bonded": "Ta to 1 N and 3 Ta; F to 1 Ta; N to 1 Ta"}, "after": {"eV_against_the_top_on_the_structures_mesh": -0.55, "parting_Ta1–F2_Å": 4.27, "forming_F2–H9_Å": 0.98, "bonded": "Ta to 1 N and 4 Ta; F to 1 Ta (×2); N to 1 Ta"}}, "at_the_top": {"bonds_to_the_slab_Å": {"Ta1–N(s)": [2.15], "Ta1–Ta(s)": [2.9, 3.14, 3.41], "F5–Ta(s)": [2.12], "N6–Ta(s)": [2.16]}, "own_bonds_Å": {"Ta1–F3": 1.92, "Ta1–F4": 1.88, "Ta1–F5": 2.08, "Ta1–N6": 2.21, "N6–H7": 1.03, "N6–H8": 1.03, "F2–H9": 1.01}, "bader_charge_e": -0.32, "bader_charges_e": {"Ta1": 2.28, "F2": -0.75, "F3": -0.65, "F4": -0.65, "F5": -0.71, "N6": -1.29, "H7": 0.4, "H8": 0.39, "H9": 0.66}, "work_function_eV": {"clean": 4.28, "with_it": 4.83}, "d_band_centre_of_the_bonded_atoms_when_clean_eV": 0.88, "largest_move_of_a_slab_atom_Å": 0.18, "wavenumbers_cm-1": "47i 64 80 89 115 138 144 169 186 211 231 252 351 401 442 488 525 585 615 779 853 880 982 1488 2385 3312 3388", "structure_Å": "Ta1 0.00 0.00 1.51; F2 -2.99 0.29 1.94; F3 -0.57 0.01 3.34; F4 1.69 0.61 2.06; F5 -0.99 -1.83 1.53; N6 -0.80 2.06 1.59; H7 -1.72 2.01 2.05; H8 -0.19 2.57 2.25; H9 -3.67 0.76 1.35; Ta(s) 0.65 0.26 -1.30; Ta(s) -0.65 -2.32 -0.50; Ta(s) -0.55 2.75 -0.44; N(s) 1.05 -1.25 0.12"}}, "notes": ["HF* has no energy, as it relaxed to F* + H*."], "run_times": ["a search for a fragment's poses with the learned potential PET-MAD (104 atoms): 631 s on 16 vCPUs (AMD EPYC).", "a search for a step's saddles with the learned potential PET-MAD (105 atoms): 2,847 s on 16 vCPUs (Intel Xeon).", "rev-vdW-DF2 search for a saddle and its ends in our DFT code, with the learned potential PET-MAD choosing the steps, 2 runs (105 atoms): 1,052 to 1,143 s each on 16 vCPUs (AMD EPYC).", "rev-vdW-DF2 relaxation of a slab in our DFT code (96 atoms): 72 s on 16 vCPUs (AMD EPYC).", "rev-vdW-DF2 single point on a slab in our DFT code, with a search for lower electronic states, 3 runs (96 to 105 atoms): 51 to 1,028 s each on 16 vCPUs (AMD EPYC, Intel Xeon).", "r²SCAN+rVV10 single point on a slab in our DFT code, with a search for lower electronic states, 2 runs (96 to 105 atoms): 307 to 514 s each on 16 vCPUs (AMD EPYC, Intel Xeon).", "optB88-vdW single point on a slab in our DFT code, with a search for lower electronic states, 2 runs (96 to 105 atoms): 78 to 191 s each on 16 vCPUs (AMD EPYC, Intel Xeon).", "RPBE single point on a slab in our DFT code, with a search for lower electronic states, 2 runs (96 to 105 atoms): 83 to 153 s each on 16 vCPUs (AMD EPYC, Intel Xeon).", "searches for saddles and their ends with a learned potential, and not DFT (105 atoms): 45 s on one shared H100.", "rev-vdW-DF2 force constants of an adsorbate by finite differences in our DFT code, 2 runs (105 atoms): 721 to 1,672 s each on 16 vCPUs (AMD EPYC, Intel Xeon)."]}